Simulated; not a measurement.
{"formula": "Ca3Au4In2Ga2", "space_group": "P-3m1", "property": "plasma frequency and Fermi velocity", "method": {"name": "r²SCAN", "program": "The DFT code and BoltzTraP2 26.3.1", "known_error": "In our tests on 28 metals, its plasma frequencies missed the measured ones by 13% in the median and were mostly too high, most of all in the magnets Fe and FeSn, at 1.7 and 2.6 times the measured."}, "notes": ["BoltzTraP2 interpolated the bands from 1974 irreducible k-points. The sums over the Fermi surface are at 300 K, without spin–orbit coupling. The plasma frequency is Drude's, unscreened. All electrons are taken to have one mean free path λ, which isn't calculated. Correlations that make electrons heavier are left out."], "values": {"plasma_frequency_eV": 4.75, "rms_fermi_velocity_1e5_m_per_s": 6.71, "resistivity_times_mean_free_path_1e-16_ohm_m2": 15.9, "lowest_plasma_frequency_eV": 4.37, "highest_plasma_frequency_eV": 4.94, "resistivity_times_mean_free_path_along_best_axis_1e-16_ohm_m2": 14.9, "resistivity_times_mean_free_path_along_worst_axis_1e-16_ohm_m2": 18.6}, "structure": {"cell": {"a": 4.614, "c": 13.594}, "sites": [["Ca", "1a", 0, 0, 0], ["Ca", "2c", 0, 0, 0.2637], ["Au", "2d", "1/3", "2/3", 0.1312], ["Au", "2d", "1/3", "2/3", 0.6365], ["In", "2d", "1/3", "2/3", 0.4308], ["Ga", "2d", "1/3", "2/3", 0.8547]], "relaxed_in": "r²SCAN", "starting_structure": "a calculated one from the Alexandria database"}, "ground_state": {"method": "r²SCAN", "program": "dft", "energy_above_hull_meV_per_atom": 35, "magnetic_order": "none"}, "notes_on_the_results": {"notes": ["The plasma frequency is 4.94 eV in the ab plane and 4.37 along c, with a root mean square of 4.75. On their own k-mesh, these sums have 0.44 states per eV and atom at the Fermi level.", "The resistivity times λ is 14.9 × 10⁻¹⁶ Ω m² in the ab plane and 18.6 along c, with a harmonic mean of 15.9."]}, "run_times": {"this_property": ["r²SCAN single point with band energies, 10 runs (11 atoms, 225 k-points): from 14 s (bands at 104 k-points) to 49 s (bands at 987 k-points) on 16 vCPUs (AMD EPYC), summing to 4.8 min.", "BoltzTraP2, band interpolation and Boltzmann transport, 5 runs (11 atoms, 9 bands): from 8 s (104 irreducible k-points) to 37 s (1,974 irreducible k-points) on 4 vCPUs (AMD EPYC), summing to 76 s.", "Together these used 82 vCPU-minutes."]}}